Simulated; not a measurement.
{"formula": "LaIr3Zn2", "space_group": "P6/mmm", "property": "relaxed structure and formation energy", "method": {"name": "r²SCAN", "program": "dft", "known_error": "On alloys and other crystals with few anions or none in our tests, it missed measured formation enthalpies by 0.05 eV per atom and volumes by 1.5% on average. Its competing phases and elements may have used any of our builds. Put on one zero, their energies agreed within 0.13 meV per atom in nine of ten, but about one magnetic run in fifty ended in another state."}, "notes": ["A learned potential took the relaxation's first steps, and DFT finished it. No distortion of lower symmetry was looked for, except any that an order of spins or orbitals brings, so the crystal may be unstable against one.", "The values with spin–orbit coupling rest on a further run, with no atom moved. All the others leave it out.", "The hull is built from a list of measured and predicted phases of these elements, in the same method. Most of those were relaxed by a learned potential and then loosely by DFT, which in a few left the potential's cell as it was.", "In our tests the cohesive energies of 22 transition metals missed by 0.4 eV per atom on average, and a compound carries its elements' errors in proportion.", "The states at the Fermi level are averaged over about 0.1 eV.", "The formation energy is relative to double hcp La, fcc Ir and hcp Zn.", "Our list of phases has no other structure of this formula, so none was compared."], "structure": {"cell": {"a": 5.482, "c": 4.012}, "sites": [["La", "1a", 0, 0, 0], ["Ir", "3g", 0.5, 0, 0.5], ["Zn", "2c", "1/3", "2/3", 0]], "relaxed_in": "r²SCAN", "before_relaxation": {"source": "a calculated one from the Alexandria database", "space_group": "P6/mmm", "cell": {"a": 5.505, "c": 4.074}, "sites": [["La", "1a", 0, 0, 0], ["Ir", "3g", 0.5, 0, 0.5], ["Zn", "2c", "1/3", "2/3", 0]]}}, "values": {"formation_energy_eV_per_atom": -0.517, "energy_above_hull_meV_per_atom": 37, "cohesive_energy_eV_per_atom": 5.22, "band_gap_eV": 0.0, "states_at_fermi_level_per_eV_per_atom": 0.64, "unenhanced_sommerfeld_coefficient_mJ_per_K2_per_mol_of_atoms": 1.51, "density_g_per_cm3": 13.46, "volume_Å3_per_atom": 17.4, "magnetic_order": "none", "formation_energy_with_spin_orbit_eV_per_atom": -0.519, "band_gap_with_spin_orbit_eV": 0.0, "states_at_fermi_level_with_spin_orbit_per_eV_per_atom": 0.71, "dimensions_of_bonding": 3, "is_polar": false, "nearest_neighbours_Å": {"Ir–Zn": 2.55, "La–Zn": 3.16}, "neighbours": {"La": "6 Zn at 3.16 Å, 12 Ir at 3.40 Å and 2 La at 4.01 Å", "Ir": "4 Zn at 2.55 Å, 4 Ir at 2.74 Å and 4 La at 3.40 Å [icosahedron]", "Zn": "6 Ir at 2.55 Å, 3 La at 3.16 Å and 3 Zn at 3.16 Å"}, "lowest_mixture_of_other_formulas": [{"formula": "La3Ir7Zn2", "space_group": "R-3m", "share_of_atoms": 0.634, "formation_energy_eV_per_atom": -0.682, "structure_is_from": "Alexandria"}, {"formula": "Ir4Zn9", "space_group": "I4/mmm", "share_of_atoms": 0.317, "formation_energy_eV_per_atom": -0.305, "structure_is_from": "our own calculations"}, {"formula": "LaIr4Zn", "space_group": "P-6m2", "share_of_atoms": 0.049, "formation_energy_eV_per_atom": -0.501, "structure_is_by_analogy": true}], "energy_above_that_mixture_meV_per_atom": 37}, "notes_on_the_results": {"notes": ["No lower state came from starting with parallel or opposed spins."]}, "run_times": {"relaxation_and_ground_state": ["The learned potential PET-MAD, first guess at the structure, which DFT may not use (6 atoms): 20 s on 4 vCPUs (AMD EPYC).", "r²SCAN single point, 11 runs: from 4 s (6 atoms, 432 k-points, light settings) to 24 s (12 atoms, 245 k-points, spin-polarised, light settings) on 4 vCPUs, summing to 2.3 min.", "r²SCAN single point, 3 runs (12 atoms, spin-polarised, light settings): from 13 s (216 k-points) to 20 s (240 k-points) on 16 vCPUs (Intel Xeon), summing to 50 s.", "r²SCAN relaxation (6 atoms, 441 k-points, 4 steps): 18 s on 4 vCPUs (Intel Xeon).", "r²SCAN single point with band energies (6 atoms, 490 k-points, bands at 171 k-points): 18 s on 4 vCPUs (Intel Xeon).", "r²SCAN single point with density of states (6 atoms, 189 k-points, 1,512-point k-mesh for the density of states): 21 s on 4 vCPUs (Intel Xeon).", "r²SCAN+SOC single point with density of states (6 atoms, 189 k-points, 1,512-point k-mesh for the density of states): 13 s on 16 vCPUs (Intel Xeon).", "Together these used 31 vCPU-minutes."]}}